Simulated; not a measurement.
{"step": "SiH2I2* → SiH2I* + I*", "covered_by": "Me-amd*, 5 in the cell, or 3.2 a nm²", "abbreviations": {"Me-amd": "N,N'-dimethylacetamidinate, C4H9N2"}, "face": "CoSi(100)", "about": "Part of a network of reactions for the thermal atomic layer deposition of CoSi on itself. The slab was cut from the crystal at rev-vdW-DF2's lattice (a = 4.419 Å), and is 7.5 Å thick, with its lowest 50% of atoms held and Co and Si outermost. In rev-vdW-DF2 it had the lowest surface energy, by only 1 to 3%, of 29 endings of 6 low-index faces that aren't polar, each in its smallest cell, at chemical potentials midway between those of the film's equilibria with its two neighbouring solids. In rev-vdW-DF2's tests of this slab with Cl, CO and an adatom, a finer k-mesh than the energies' moved an energy of adsorption by up to 0.008 eV (0.5%), a wider cell (where the site was the same) by 0.005 eV (0.3%), and more held layers by 0.01 eV (0.7%), where the percentages are of those energies' mean size. The clean slab has no moment in rev-vdW-DF2, but r²SCAN+rVV10 has a magnetic state that is 20 meV an atom lower, which isn't used.", "method": "Plane-wave PAW DFT in our DFT code. rev-vdW-DF2 made the structures and vibrations, from starts that learned potentials proposed, and r²SCAN+rVV10, optB88-vdW and RPBE are single points on those structures. optB88-vdW is close kin to rev-vdW-DF2, so their agreement shows little. RPBE has no dispersion, so it binds large fragments too weakly, to the slab and to each other. A star marks what is adsorbed. Energies are electronic, with no zero-point energy unless they say so. PET-MAD ran with D3 dispersion. The slab is Co64Si64, with its lowest 64 atoms held, in a cell of 1.56 nm² by 25 Å, with a dipole correction. Its k-mesh is 2×2 shifted for structures and 2×2 shifted for energies, which are extrapolated from a Gaussian smearing of 0.2 eV. Each energy had a search for lower electronic states. rev-vdW-DF2's also tested for a magnet, and the other methods have spin only where it found one. In a bond or a structure the slab's atoms are marked (s) and the layer's (l), and z is from the slab's highest atom under the layer alone. Atoms count as bonded within 1.22 times the sum of their covalent radii plus 0.1 Å, and hollows of different stacking aren't told apart. Wavenumbers are with the slab held still, so by the reduced mass the stretch of a bond to one of its atoms is too low, by up to about half where that atom is much the lighter. The layer is held still too, so the stretch of a heavy atom's bond to one of its light atoms can be several times too low. The layer's copies are spectators, and whatever the equation names is added to them. Every structure has that same count, which stay whole on the slab but are arranged anew, and its energy is taken against the layer alone, as its own search arranged it, which needn't be the lowest way. What is added can squeeze the spectators into the rest of a small cell, which can cost more than on a wide face at this coverage. Only a metal atom that is added, bare or in a complex, may bond to spectators, and not if one of its ligands is their like. Any other bond to one counts as another species, and so as another step. Whether such a layer would form, or last at a process's temperature, isn't tested here. Each reactant and product is at its lowest found, in a cell of its own with the whole layer. But SiH2I2* was sought by landing the free molecule, so a lower form may lie behind a barrier. A path may pass through such a form, and the values still count from the given one.", "the_layer_alone_in_rev-vdW-DF2": {"copies_by_their_bonds": {"N to 1 Co; N to 1 Si": 5}}, "search": "The learned potential PET-MAD began 18 scans and 40 guesses with the bonds half made, tried tops in 64 further arrangements of the spectators, and refined the lowest. DFT tried 2 of its lowest paths, and a lower one may exist. Moves between sites, of the spectators too, are taken to be faster than the step.", "known_errors": ["Against 15 barriers of small molecules on Ru, Rh, Ir and NiAl, derived from measurements (three are those of functionals that match molecular beams, one of them RPBE), the mean absolute error was 0.41 eV (46% of the mean size) in rev-vdW-DF2, 0.50 (55%) in r²SCAN+rVV10, 0.35 (39%) in optB88-vdW and 0.16 (18%) in RPBE. On average rev-vdW-DF2 put the 7 from the gas 0.56 eV (77%) too low, the 5 splittings on the surface 0.29 eV (31%) too low and the 3 recombinations 0.28 eV (22%) too high. In rev-vdW-DF2, 29 differences between them of over 0.2 eV (0.87 on average) were 58% off, and 86% had the right sign. So rev-vdW-DF2 missed our pass mark (0.2 eV and 25%, with differences under 50% off and 85% right in sign). RPBE met it. Trends between faces are barely tested. No measured case had a halogen, a precursor or a large ligand, or was on Mo or a silicide.", "That check is of clean faces. Among spectators only two values were checked, water's binding among O on Ru and CO's barrier to burning among O on Rh (with 0.44 of a layer, against the measured 0.5), and the mean absolute error was 0.18 eV (20% of the mean size) in rev-vdW-DF2, 0.33 (37%) in r²SCAN+rVV10, 0.18 (21%) in optB88-vdW and 0.27 (30%) in RPBE. These are too few for a pass.", "A lower arrangement may exist. A fragment that is no step's reactant has seldom had such a start.", "Of 161 random states and tops on covered faces, a search twice as long from another seed found one lower by over 0.1 eV for 29 (18%), by 1.12 eV at most, and only a higher one for 25. It found one for 1 of the 2 that had none.", "In 14 random cases with no spin in the narrower cells, VASP's r²SCAN+rVV10 gave the saddles' heights over their two ends within 0.008 eV of this program's on average (1.0% of their mean size), and 0.04 eV at worst."], "outcome": "The top is a saddle that was converged on DFT's forces, with a negative curvature along its mode. DFT relaxations from its two sides gave the structures before and after it. Those could stop at 0.05 eV/Å, so either may be a shelf and no true minimum. The saddle's mode hardly changes the reacting Si–I distance, so it's mainly another motion, such as a turn, a slide or an approach to the slab.", "top_above_the_reactants_eV": {"covered": {"rev-vdW-DF2": 0.4, "r²SCAN+rVV10": 0.36, "optB88-vdW": 0.5, "RPBE": 1.52, "range": "1.16 eV, 167% of their mean size (0.14 eV without RPBE)"}, "clean": {"rev-vdW-DF2": 0.1, "r²SCAN+rVV10": 0.14, "optB88-vdW": 0.09, "RPBE": 0.12}}, "top_above_the_free_molecule_eV": {"covered": {"rev-vdW-DF2": -0.19, "r²SCAN+rVV10": -0.26, "optB88-vdW": -0.27, "RPBE": 1.84, "range": "2.11 eV, 330% of their mean size (0.08 eV without RPBE)", "signs": "differ, but only by RPBE's"}, "clean": {"rev-vdW-DF2": -2.4, "r²SCAN+rVV10": -2.6, "optB88-vdW": -2.3, "RPBE": -1.1}}, "top_above_the_products_eV": {"covered": {"rev-vdW-DF2": 1.49, "r²SCAN+rVV10": 1.71, "optB88-vdW": 1.53, "RPBE": 1.17, "range": "0.54 eV, 37% of their mean size (0.22 eV without RPBE)"}, "clean": {"rev-vdW-DF2": 0.57, "r²SCAN+rVV10": 0.72, "optB88-vdW": 0.49, "RPBE": 0.61}}, "reaction_energy_eV": {"covered": {"rev-vdW-DF2": -1.1, "r²SCAN+rVV10": -1.35, "optB88-vdW": -1.02, "RPBE": 0.34, "range": "1.69 eV, 177% of their mean size (0.33 eV without RPBE)", "signs": "differ, but only by RPBE's"}, "clean": {"rev-vdW-DF2": -0.47, "r²SCAN+rVV10": -0.58, "optB88-vdW": -0.39, "RPBE": -0.49}}, "rise_of_the_top_from_the_clean_face_eV": {"rev-vdW-DF2": 2.21, "r²SCAN+rVV10": 2.33, "optB88-vdW": 2.03, "RPBE": 2.93, "range": "0.90 eV, 38% of their mean size (0.30 eV without RPBE)", "signs": "agree"}, "rates": {"about": "By transition-state theory, at kT/h over the highest in free energy of the top and the two sides, with no tunnelling, diffusion or count of equivalent paths. Where two fragments meet, a constant is per site, and is to be multiplied by both coverages. The adsorbate's atoms vibrate harmonically on a rigid slab, with imaginary modes and those under 50 cm⁻¹ raised to that, which understates the entropy of what is loosely bound. They leave out the layer's own vibrations and the entropy of its arrangements.", "°C": [200, 300, 400], "forward": {"rev-vdW-DF2_zero_point_change_to_the_top_eV": -0.04, "rev-vdW-DF2_prefactor_over_the_top_at_300_°C_per_s": "7.0e+11", "log10_rate_constant_per_s": {"rev-vdW-DF2": [8.1, 8.7, 9.2], "r²SCAN+rVV10": [8.5, 9.1, 9.5], "optB88-vdW": [6.9, 7.8, 8.4], "RPBE": [-3.9, -1.1, 0.8], "range": [12.4, 10.2, 8.7], "range_without_RPBE": [1.6, 1.3, 1.1]}}, "backward": {"rev-vdW-DF2_zero_point_change_to_the_top_eV": -0.04, "rev-vdW-DF2_prefactor_over_the_top_at_300_°C_per_s": "2.7e+12", "log10_rate_constant_per_s": {"rev-vdW-DF2": [-3.1, -0.3, 1.6], "r²SCAN+rVV10": [-5.4, -2.2, 0.0], "optB88-vdW": [-3.5, -0.6, 1.3], "RPBE": [0.3, 2.5, 4.0], "range": [5.7, 4.7, 4.0], "range_without_RPBE": [2.3, 1.9, 1.6]}}, "from_the_gas": {"about": "Of an ideal gas that is trapped at every collision, and then either leaves or takes this step, on 15 sites a nm². It assumes a free way to where the path begins, which may be a ready hole in the layer, so the real chance may be orders of magnitude lower.", "collisions_per_site_and_s_at_10_Pa": [4800.0, 4400.0, 4000.0], "log10_chance_per_collision_if_the_way_in_is_free": {"rev-vdW-DF2": [-3.2, -3.4, -3.5], "r²SCAN+rVV10": [-2.4, -2.8, -3.0], "optB88-vdW": [-2.3, -2.7, -2.9], "RPBE": [-24.8, -21.2, -18.7], "range": [22.5, 18.5, 15.8], "range_without_RPBE": [0.9, 0.7, 0.6]}}}, "in_rev-vdW-DF2": {"apart": {"SiH2I2*": "it lies clear of the slab", "I*": "I to 1 Co and 1 Si", "SiH2I*": "Si to 1 Co"}, "along_the_path": {"before": {"eV_against_the_top_on_the_structures_mesh": -0.01, "parting_Si2–I5_Å": 2.52, "bonded": "I to 1 Co"}, "top": {"eV_against_the_top_on_the_structures_mesh": 0.0, "parting_Si2–I5_Å": 2.57, "bonded": "I to 1 Co"}, "after": {"eV_against_the_top_on_the_structures_mesh": -1.34, "parting_Si2–I5_Å": 4.15, "bonded": "Si to 1 Co and 1 Si; H to 1 Co; I to 1 Co and 1 Si"}}, "at_the_top": {"bonds_to_the_slab_Å": {"I5–Co(s)": [2.59]}, "own_bonds_Å": {"I1–Si2": 2.56, "Si2–H3": 1.51, "Si2–H4": 1.48, "Si2–I5": 2.57}, "bader_charge_e": -0.1, "bader_charges_e": {"I1": -0.51, "Si2": 1.93, "H3": -0.59, "H4": -0.62, "I5": -0.3}, "work_function_eV": {"the_layer_alone": 2.56, "with_it": 3.0}, "wavenumbers_cm-1": "15 23 39 63 91 98 159 211 280 390 511 589 780 1967 2211", "to_the_nearest_spectators_Å": ["I5–H(l) 2.58", "Si2–H(l) 2.65", "I5–H(l) 2.86"], "structure_Å": "I1 0.00 0.00 5.24; Si2 0.15 -0.42 2.72; H3 0.14 0.89 1.97; H4 -1.02 -1.28 2.42; I5 2.24 -1.88 2.47; Co(s) 2.40 -1.91 -0.11; H(l) 3.16 0.50 2.14; H(l) -2.07 0.97 3.18; H(l) 0.67 -4.14 3.22"}}, "notes": ["SiH2I2* is bound differently on the clean face (I to 1 Co; Si to 1 Co and 1 Si; H to 1 Co; I to 1 Co and 1 Si), so the two faces' values are of unlike states.", "Some of the clean face's values are from a cell of another width.", "The two faces' tops are bound in unlike ways, so their difference includes a change of path.", "In RPBE the reactant lies above the free molecule at this structure, so barriers and rates from that state mean little there."], "doubts": ["The barrier to getting through the layer from the gas has no estimate here, and may be what limits this step.", "Some of these results are doubtful; see the notes after them."], "notes_on_the_results": {"doubts": ["On PET-MAD 12 of 56 starts of SiH2I2* broke up, so it may split where it reaches the slab, as most of those starts put it in a ready hole in the layer. Its state is only the lowest that stayed whole.", "In rev-vdW-DF2 1 of 4 starts of SiH2I2* on the clean face didn't stay as they were. The lowest of those became SiHI2* + H*, 0.06 eV below the given state, which may be short-lived.", "On PET-MAD 35 of 112 starts of SiH2I2* on the clean face broke up, so it may split as it lands. Its state is only the lowest that stayed whole.", "On a rigid slab the saddle has no imaginary mode, so its lowest one is left out of the rates."]}, "run_times": ["a search for a fragment's layers with the learned potential PET-MAD (248 atoms): 10,028 s on 16 vCPUs (AMD EPYC).", "anneals by molecular dynamics, and relaxations with a learned potential, and not DFT (203 atoms): 44 s on one shared H100.", "relaxations with a learned potential, and not DFT (203 atoms): 2 s on one shared H100.", "rev-vdW-DF2 relaxation of a slab in our DFT code, 4 runs (203 atoms): 464 to 829 s each on 16 vCPUs (AMD EPYC).", "rev-vdW-DF2 single point on a slab in our DFT code, with a search for lower electronic states, 4 runs (203 to 208 atoms): 195 to 2,764 s each on 16 vCPUs (AMD EPYC, Intel Xeon).", "a search for a fragment's poses with the learned potential PET-MAD (133 atoms): 1,487 s on 16 vCPUs (AMD EPYC).", "a search for a step's saddles with the learned potential PET-MAD, 2 runs (133 to 208 atoms): 746 to 6,666 s each on 16 vCPUs (AMD EPYC, Intel Xeon).", "a search for a fragment's poses among spectators with the learned potential PET-MAD (208 atoms): 3,007 s on 16 vCPUs (AMD EPYC).", "rev-vdW-DF2 search for a saddle and its ends in our DFT code, with the learned potential PET-MAD choosing the steps (208 atoms): 1,390 s on 16 vCPUs (AMD EPYC).", "r²SCAN+rVV10 single point on a slab in our DFT code, with a search for lower electronic states, 2 runs (203 to 208 atoms): 271 to 494 s each on 16 vCPUs (AMD EPYC, Intel Xeon).", "optB88-vdW single point on a slab in our DFT code, with a search for lower electronic states, 2 runs (203 to 208 atoms): 55 to 91 s each on 16 vCPUs (AMD EPYC, Intel Xeon).", "RPBE single point on a slab in our DFT code, with a search for lower electronic states, 2 runs (203 to 208 atoms): 40 to 96 s each on 16 vCPUs (AMD EPYC, Intel Xeon).", "rev-vdW-DF2 force constants of an adsorbate by finite differences in our DFT code (208 atoms): 1,246 s on 16 vCPUs (Intel Xeon)."]}